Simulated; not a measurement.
{"formula": "BiScMoO6", "space_group": "P-31c", "property": "band gap", "method": {"name": "HSE06, without phonons or spin–orbit coupling, but for the values that name the coupling", "program": "dft", "known_error": "In our tests on 150 semiconductors to which it gave 1 to 4 eV, HSE06 missed the measured gap by 0.3 eV on average, and was up to about 1 eV too narrow in ionic ones."}, "notes": ["The change that spin–orbit coupling makes to the gap is from HSE06 made self-consistent with it.", "In our tests on 16 gaps under 4 eV, HSE06 with the coupling was 0.2 eV narrower than measured on average, and it can be 1 eV narrower in an ionic crystal."], "structure": {"cell": {"a": 5.303, "c": 9.745}, "sites": [["Bi", "2b", 0, 0, 0], ["Sc", "2c", "1/3", "2/3", 0.25], ["Mo", "2d", "2/3", "1/3", 0.25], ["O", "12i", 0.0238, 0.3769, 0.6398]], "relaxed_in": "r²SCAN", "starting_structure": "a calculated one from the Alexandria database"}, "values": {"band_gap_eV": 1.68, "gap_type": "indirect", "valence_top_at": "Γ", "conduction_bottom_at": "M", "least_direct_gap_eV": 2.26, "least_direct_gap_at": "Γ", "band_gap_with_spin_orbit_eV": 1.54, "least_direct_gap_with_spin_orbit_eV": 1.97}, "ground_state": {"method": "r²SCAN", "program": "dft", "energy_above_hull_meV_per_atom": 75, "band_gap_eV": 1.05, "band_gap_with_spin_orbit_eV": 0.94, "magnetic_order": "none"}, "run_times": {"this_property": ["HSE06 single point with band energies (18 atoms, 75 k-points, bands at 2 k-points): 45 s on 16 vCPUs (AMD EPYC).", "HSE06 single point (18 atoms, 32 k-points): 14 s on 16 vCPUs (AMD EPYC).", "HSE06+SOC single point (18 atoms, 32 k-points): 1.7 min on 16 vCPUs (AMD EPYC).", "Together these used 42 vCPU-minutes."]}}